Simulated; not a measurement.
{"property": "migration barrier of a dopant or an impurity", "host": "Al2O3", "host_structure": "corundum", "guest": "Fe", "defect": "interstitial Fe", "charge": 2, "unpaired_electrons": 0, "choice_of_charge": "A rough first look in r²SCAN tried the charges +3, +2, +1 and 0. This one was taken as the lowest of those over part of the gap. It needn't be the stable one at a given Fermi level.", "definition": "The highest point of the lowest path that was found on which the guest can travel without end in at least one direction, counted from the defect's lowest form (a form is a relaxed local minimum), at a fixed charge and spin. As for diffusion in equilibrium, the path needn't pass through that form, though a guest that starts there has to get out of it first. The guest may take a host atom's site while that atom stays beside it (within 3.3 Å for the lowest form, unless the path has a lower one, and about 4.7 Å on the way, or 0.3 Å more in the larger cell). It leaves out the energy to form the defect, and any trapping at others.", "method": "Plane-wave PAW DFT in our DFT code, on the host's r²SCAN lattice, with the supercell fixed and all atoms free. Forms were relaxed from many starts and joined by climbing-image elastic bands, in r²SCAN at 420 eV, in 80 sites with one mean-value k-point. The search then went on from its low forms and hops in 270 sites with the Γ point. In all it took 232 relaxations and 191 bands in r²SCAN. r²SCAN's barrier is from single points on the deciding structures, at 520 eV with one mean-value k-point. This spin's search had no spin polarisation, but single points showed that the saddle that is highest as a closed shell is lower once opposite spins may part. So the path's hops were relaxed again with spin polarisation and no net moment (broken symmetry), from the highest down, until the one that sets the barrier had been. Each kept its ends fixed, and began from the triplet's moments with those on one side reversed. Such a state mixes the singlet with higher spins, and the barrier has no spin projection. The HSE06 runs that are listed aren't used. A charged cell has a uniform background, and no correction, which would nearly cancel in a barrier. There is no zero-point, thermal, spin–orbit or added dispersion term.", "known_errors": "Against measured barriers of interstitials, r²SCAN missed 13 in covalent semiconductors, mostly silicon, by 0.11 eV on average (at worst 0.75 too low); 5 of H, Li and He in TiO₂, SnO₂ and In₂O₃ by 0.42 eV on average (at worst 1.15 too low); and 10 loosely measured ones, most in nitrides, by 0.43 eV on average (at worst 1.15 too low). HSE06 did about as well. None was of a halogen or in HfO₂, ZrO₂ or Al₂O₃, and a measured barrier can include trapping or be along a harder direction. The search can miss a lower form or path. A second one, with other random starts and twice the effort, moved 3 of 97 barriers by over 0.1 eV. VASP, on the same structures, came within 0.02 eV of 18 r²SCAN barriers of closed-shell defects in hosts with a gap, on average, and 0.11 at worst. None of those checks was of a broken-symmetry barrier, which needn't be nearer the truth than the closed shell's.", "doubts": ["Some of these results are doubtful; see the notes after them."], "migration_barrier_eV": {"r2SCAN": 4.33, "HSE06": null}, "r2SCAN_barrier_is_for_travel": "at least along [0 0 1], and perhaps in more directions, which were calculated only with closed shells", "why_null": {"HSE06": "HSE06 was run only as a closed shell, which in r²SCAN isn't the lowest electronic state at one or more of this path's saddles."}, "directions": null, "path": {"about": "Structures and energies here are r²SCAN's as relaxed, before the final single points, and energies count from form A. A letter stands for all of a form's copies by symmetry, and a hop may be taken either way. Up to five of the lowest forms are listed, with those on the path. Other atoms than those named may lie well off their sites. A hop with an expectation of S² was relaxed with spin polarisation, but for its ends, which keep the closed shell's structures, so that their energies are upper bounds. The forms and any other hops are closed shells. Apart from form A they may be too high for that reason, and so can't be ranked against the spin-polarised hops. Those that are likeliest to be are null. The record's other entries that were calculated only with closed shells, such as its directions, are null.", "forms": {"A": {"r2SCAN_energy_eV": 0.0, "is": "Fe between the sites. Nearest to the guest are 6 O at 1.95 Å and 2 Al at 2.22 Å."}, "B": {"r2SCAN_energy_eV": 0.78, "is": "Fe 0.3 Å from a site of Al, with a displaced Al atom 2.2 Å from it. Nearest to the guest are 6 O at 1.90 to 2.03 Å and 1 Al at 2.17 Å."}, "C": {"r2SCAN_energy_eV": null, "is": "Fe on a site of Al, with a displaced Al atom 2.7 Å from it. Nearest to the guest are 6 O at 1.96 to 2.04 Å."}, "D": {"r2SCAN_energy_eV": null, "is": "Fe between the sites. Nearest to the guest are 6 O at 1.94 to 1.97 Å and 2 Al at 2.23 Å."}, "E": {"r2SCAN_energy_eV": null, "is": "Fe 0.3 Å from a site of Al, with a displaced Al atom 2.2 Å from it. Nearest to the guest are 6 O at 1.89 to 2.02 Å and 1 Al at 2.20 Å."}, "F": {"r2SCAN_energy_eV": null, "is": "Fe between the sites, with a displaced Al atom 3.3 Å from it. Nearest to the guest are 6 O at 1.93 to 2.05 Å and 1 Al at 2.32 Å."}}, "hops": [{"hop": 1, "between": ["A", "F"], "largest_moves": "Al by 2.7 Å", "r2SCAN_energies_along_it_eV": null}, {"hop": 2, "between": ["F", "C"], "largest_moves": "Fe by 1.8 Å", "r2SCAN_energies_along_it_eV": [2.88, 3.09, 3.31, 2.12, 1.58], "expectation_of_S_squared_at_its_saddle": 1.83}, {"hop": 3, "between": ["C", "E"], "largest_moves": "Al by 2.7 Å", "r2SCAN_energies_along_it_eV": [1.58, 2.61, 4.15, 4.33, 3.64, 2.59, 2.19], "is_the_highest": true, "expectation_of_S_squared_at_its_saddle": 0.62}, {"hop": 4, "between": ["B", "E"], "largest_moves": "Al by 1.5 Å", "r2SCAN_energies_along_it_eV": null}, {"hop": 5, "between": ["B", "B"], "largest_moves": "Fe by 2.0 Å, Al by 1.7 Å and Al by 1.7 Å", "r2SCAN_energies_along_it_eV": [0.76, 2.31, 2.83, 3.25, 3.3, 2.76, 1.46, 0.76], "expectation_of_S_squared_at_its_saddle": 1.87}], "a_sequence_of_hops_that_repeats": [1, 2, 3, 4, 5, 4, 3, 2, 1], "at_the_highest_saddle": "Nearest to the guest are 6 O at 1.94 to 2.02 Å."}, "other_spins_with_energies_over_this_lowest_form": [{"unpaired_electrons": 4, "lowest_form_eV": {"r2SCAN": 0.41}, "top_of_its_path_eV": {"r2SCAN": 3.06}}, {"unpaired_electrons": 2, "lowest_form_eV": {"r2SCAN_in_the_smaller_cell": 0.81}, "top_of_its_path_eV": {"r2SCAN_in_the_smaller_cell": 3.61}}], "r2SCAN_as_relaxed_by_sites_in_the_supercell_eV": {"270": 4.33}, "structures": {"about": "The cells are the host's r²SCAN ones. The atoms are those within 4.5 Å of the guest, in Å from it, as r²SCAN relaxed them. The saddle needn't lie beside the lowest form.", "space_group": "R-3c (167)", "conventional_cell_ang": [[4.759, 0.0, 0.0], [-2.379, 4.121, 0.0], [0.0, 0.0, 12.995]], "supercell_ang": [[-7.138, -12.364, 0.0], [-7.138, 12.364, 0.0], [0.0, -8.242, -12.995]], "lowest_form": ["Fe 0.00 0.00 0.00", "O -1.62 -0.06 -1.08", "O -0.87 1.37 1.08", "O 0.87 -1.37 -1.08", "O -0.75 -1.44 1.08", "O 0.75 1.44 -1.08", "O 1.62 0.07 1.08", "Al 0.00 0.00 2.22", "Al 0.00 0.00 -2.22", "Al -0.02 -2.82 -0.25", "Al -2.45 -1.39 0.25", "Al 2.43 -1.42 0.24", "Al 2.45 1.39 -0.25", "Al -2.43 1.43 -0.25", "Al 0.02 2.82 0.25", "O -1.65 -2.62 -1.08", "O -3.09 0.12 1.08", "O 1.44 -2.74 1.08", "O 3.10 -0.12 -1.08", "O -1.44 2.74 -1.08", "O 1.66 2.62 1.08", "O -1.47 0.02 3.30", "O -0.75 -1.26 -3.30", "O 0.72 -1.28 3.30", "O 0.76 1.27 3.30", "O 1.47 -0.02 -3.30", "O -0.72 1.29 -3.30", "Al 0.02 -2.78 2.43", "Al -2.40 -1.40 -2.43", "Al 2.42 -1.38 -2.43", "Al -2.42 1.38 2.43", "Al 2.40 1.41 2.43", "Al -0.01 2.79 -2.43", "O -3.83 -1.37 -1.08", "O -0.73 -4.00 1.08", "O -3.10 2.63 1.08", "O 3.10 -2.63 -1.08", "O 0.73 4.00 -1.08", "O 3.83 1.37 1.08", "O -3.31 -2.76 1.08", "O 0.73 -4.24 -1.09", "O -4.04 1.49 -1.09", "O 4.04 -1.49 1.08", "O -0.73 4.24 1.08", "O 3.31 2.76 -1.09"], "highest_saddle": ["Fe 0.00 0.00 0.00", "O -0.73 1.29 1.25", "O -0.72 -1.31 1.28", "O -1.70 0.13 -0.99", "O 0.86 -1.59 -0.79", "O 1.02 1.31 -1.14", "O 1.66 -0.11 1.14", "Al -0.04 0.01 2.55", "Al 0.97 -0.78 -2.25", "Al -2.34 1.36 0.32", "Al -0.04 -2.78 0.41", "Al 2.44 1.40 0.30", "Al 2.54 -1.42 -0.12", "O -1.60 2.63 -1.01", "O -1.39 -2.75 -0.99", "Al -2.35 -1.35 -1.80", "O 3.14 0.07 -0.96", "O -0.63 -1.25 -2.98", "Al 0.03 2.75 -1.87", "Al 0.03 2.76 2.02", "Al -2.40 -1.38 2.04", "O 1.72 -2.77 1.15", "O 1.67 2.83 1.14", "O -3.28 0.00 1.17", "Al -2.35 1.38 -2.32", "Al 2.40 -1.37 2.31", "O -0.70 1.50 -3.22", "O 0.78 1.46 3.33", "Al 2.47 1.49 -2.39", "O -1.66 -0.11 3.37", "O 0.94 -1.34 3.40", "Al -0.01 -2.99 -2.30", "O 1.69 0.15 -3.43", "O -3.82 1.38 -1.01", "O 3.16 2.64 -1.01", "O 0.75 -4.07 -0.98", "Al -0.04 0.15 -4.28", "O 3.95 -1.33 1.12", "O 1.56 -2.52 -3.15", "O -3.07 2.85 1.16", "O -3.08 -2.87 1.16", "O -0.89 4.12 1.17", "O -4.00 -1.49 -1.00", "O 0.76 4.22 -1.01", "O -0.90 -4.15 1.19", "O -3.04 -0.13 -3.20", "O 4.08 1.25 1.17", "O 3.33 -2.80 -0.91"]}, "notes_on_the_results": {"doubts": ["The path was chosen, and its forms were relaxed, as closed shells. Only its highest hops were then relaxed with spin polarisation, so another path could be lower.", "At the saddle of hop 2, ⟨S²⟩ is above 1, so a quintet or higher spin is mixed in too.", "At the saddle of hop 2 the triplet is lower still, by 0.19 eV, so the defect may change its spin there.", "The program's test found that the saddle of hop 2 is a crossing of two electronic states.", "At the saddle of hop 5, ⟨S²⟩ is above 1, so a quintet or higher spin is mixed in too.", "At the saddle of hop 5 the triplet is lower still, by 0.14 eV, so the defect may change its spin there.", "If the spin changes on the way, to 4 unpaired electrons, the barrier in r²SCAN could be as low as 3.06 eV. The crossing between the spins wasn't calculated.", "If the spin changes on the way, to 2 unpaired electrons, the barrier in r²SCAN in the smaller cell could be as low as 3.61 eV. The crossing between the spins wasn't calculated."]}, "warnings_in_any_run_including_those_set_aside": {"cutoff_below_recommended": "The cutoff of 420 eV is below the recommended 500 eV.", "changed_orbitals": "An atom's p, d or f electrons moved to other orbitals or atoms between two SCF runs.", "neb_electronic_states": "The barrier may be based on energies from two different electronic states.", "neb_end_point": "The last end point has a residual force of 0.146 eV/Å, so the barrier from this end point is underestimated.", "changed_spin": "The magnetic moment of an atom or the cell changed by 0.3 Bohr magnetons between two SCF runs.", "band_order_not_read": "Two electronic states cross at the path's highest point.", "barrier_in_doubt": "The barrier may be inaccurate.", "lost_moment": "An atom or the cell lost its initial magnetic moment."}, "run_times": ["a first look at one charge, with several r²SCAN relaxations side by side, in our DFT code (81 atoms): 291 s on 16 vCPUs (AMD EPYC).", "a stretch of the search, which is many r²SCAN relaxations and elastic bands, in our DFT code, 7 runs (81 to 271 atoms): 668 to 5,718 s each on 16 vCPUs (AMD EPYC).", "r²SCAN single point, in our DFT code, 12 runs (81 atoms): 8 to 24 s each on 16 vCPUs (AMD EPYC, Intel Xeon).", "r²SCAN single point, at the higher cutoff and on the finer mesh, in our DFT code, 5 runs (271 atoms): 45 to 133 s each on 16 vCPUs (AMD EPYC).", "relaxations in r²SCAN and then in HSE06, in our DFT code, 2 runs (81 atoms): 47 to 109 s each on 16 vCPUs (AMD EPYC).", "elastic bands in r²SCAN and then in HSE06, with their ends' relaxations, in our DFT code, 3 runs (81 atoms): 259 to 1,156 s each on 16 vCPUs (AMD EPYC).", "HSE06 single point, in our DFT code, 2 runs (81 atoms): 49 to 70 s each on 16 vCPUs (AMD EPYC).", "r²SCAN single points that test a closed shell against spin-polarised states, in our DFT code (271 atoms): 437 s on 16 vCPUs (AMD EPYC).", "r²SCAN elastic band with opposite spins free to part, with its single points, in our DFT code, 3 runs (271 atoms): 1,087 to 2,110 s each on 16 vCPUs (Intel Xeon).", "r²SCAN and HSE06 single points that test a closed shell against spin-polarised states, in our DFT code, 2 runs (81 atoms): 224 to 267 s each on 16 vCPUs (AMD EPYC)."]}